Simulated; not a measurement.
{"title": "First ligand exchange, on β-Si₃N₄(0001) with 6.0 NH₂ and 6.0 NH per nm²: SiMe₃(NHSiMe₃) binds at N–H and loses Me as CH₄", "sort": "first ligand exchange", "process": "Steps of this sort occur in a precursor's half-cycle of atomic layer deposition. These molecules and this surface are one of many combinations that were calculated for comparison, and need not be a working process.", "equation": "N–H* + SiMe₃(NHSiMe₃) → N–SiMe₂(NHSiMe₃)* + CH₄", "notation": "A star marks what is bound to the surface. Me is methyl and NHSiMe₃ is trimethylsilylamido.", "surface": "β-Si₃N₄(0001) with 6.0 NH₂ and 6.0 NH per nm²", "molecules": ["SiMe₃(NHSiMe₃), hexamethyldisilazane (HMDS)", "CH₄, methane"], "series": [{"series": "on several surfaces: SiMe₃(NHSiMe₃) binds at X–H and loses Me as CH₄", "what_changes": "the surface", "here": "β-Si₃N₄(0001) with 6.0 NH₂ and 6.0 NH per nm²"}, {"series": "on β-Si₃N₄(0001) with 6.0 NH₂ and 6.0 NH per nm²: a precursor of Si binds at N–H and loses Me as CH₄", "what_changes": "the rest of the precursor", "here": "SiMe₃(NHSiMe₃)"}, {"series": "on β-Si₃N₄(0001) with 6.0 NH₂ and 6.0 NH per nm²: SiMe₃(NHSiMe₃) binds at N–H and loses L as HL", "what_changes": "which ligand L reacts", "here": "Me"}], "method": {"slab": "The slab was cut from the bulk crystal, with five atomic planes. Its lowest layers are held at the bulk's places, and their cut bonds are capped with H. Its top was annealed with the learned potential PET-MAD-S 1.6, and r²SCAN+rVV10 then chose among several forms. The cell has r²SCAN+rVV10's own lattice constants. The crystal's own narrow channels run straight through the slab, to its held back. For this record DFT relaxed all but the 60 held atoms of the slab's 159 (Si₄₅N₆₉H₄₅), in a periodic cell of 13.16 by 13.16 Å at 120° (1.50 nm²) that is 27.5 Å high. Any DFT that went into making the slab beforehand, as for its lattice constants, was done in our DFT code, another plane-wave PAW code.", "dft": "Plane-wave PAW DFT in VASP 6.6.1, with a cutoff of 500 eV, the Γ point alone, Gaussian smearing of 0.01 eV and a dipole correction. Each gas is one molecule in a box, at the same cutoff. The PAW datasets are VASP's C_GW_new, H_GW, N_GW_new and Si, whose projectors are applied in real space on slabs. Structures were converged on r²SCAN+rVV10's own forces, to 0.03 eV/Å unless a doubt says otherwise, by our optimiser, in which a learned potential only chooses the next point. Each energy is then a single point from a fresh start, with its total moment held at a whole number. Where a closed shell on a slab had orbitals that polarise easily, or a narrow gap, a start with opposed moments was tried too, and a triplet if that won, if the gap was narrow or, in r²SCAN+rVV10, if one atom had filled and empty levels close together. A molecule with a small gap was tried at other total moments. Other methods began from r²SCAN+rVV10's moments, and on a slab kept an open shell's total. The lowest state is given, and that search can miss a lower one. The values in HSE06-D3(BJ), rev-vdW-DF2 and RPBE are such single points on r²SCAN+rVV10's structures, and not those methods' own minima or saddles. RPBE has no dispersion term, so can put a state that dispersion binds, as it does a large adsorbed molecule, far too high. Short launches in RPBE start each run, seed its spins, and print the charges of r²SCAN+rVV10's orbitals, which they then hold still. Their energies and forces, of which VASP can warn, aren't used.", "search": "Paths were searched with the potential PET-MAD (PET-MAD-S 1.6, learned from r²SCAN without spin), with D3(BJ) added. From 8 choices of reacting atoms it relaxed 224 poses with the bonds half made, tried to climb from 32 of them to saddles, and drove the bonds from 20 other starts, and found 31 paths, repeats included. The choices were of these sorts: at an NH₂ bonded to one Si, with that group's own hydrogen; at an NH bonded to two Si, with that group's own hydrogen; at an NH₂ bonded to one Si, whose proton is passed on by an NH bonded to two Si; at an NH bonded to two Si, whose proton is passed on by an NH₂ bonded to one Si. A second learned potential made 189 further searches for saddles and relaxed 200 poses of the adsorbed gas. The path that is given began as the second potential's proposal. 6 of the lowest paths were then tried in DFT. The record gives one that runs downhill from the gas if there is one, and otherwise the lowest, preferring those without side reactions. Each saddle has a negative curvature in DFT, and was followed down on both sides. A lower path, or another reaction altogether, may exist. Any barrier between the gas and the path's start wasn't searched for in DFT.", "clusters": "A value “on a cluster” is the slab's in HSE06-D3(BJ), plus the named method's less HSE06-D3(BJ)'s on C6H24N2Si3, which is cut from each structure around the reacting atoms, with H on its 3 cut bonds. A gas is its own cluster. Those runs are PySCF's, all-electron and scalar-relativistic (X2C), with density fitting and no counterpoise correction. The functionals are in x2c-TZVPPall with added diffuse functions, and the VV10 and rVV10 terms are evaluated on densities that were converged without them. CCSD(T) is on restricted Hartree–Fock orbitals in x2c-TZVPPall, with a frozen core, and without the empty natural orbitals that MP2 and HSE06 hardly fill. MP2 adds those orbitals and the step to x2c-QZVPPall with diffuse functions, without extrapolating. Whatever the cluster leaves out, such as most of a molecule's binding by dispersion, stays the hybrid's. As a test of the cut, the change from r²SCAN+rVV10 to HSE06-D3(BJ) in the barrier differs by 0.08 eV between cluster and slab, or 3% of that value. In six other cases, ωB97M-V's values on a cluster lay a mean 0.07 eV (6%) from its values on the whole slab in our DFT code, mostly binding more, and 0.19 eV (25%) for one adsorption.", "zero_point_terms": "They are harmonic, from the vibrations of 19 atoms at and around the reacting bonds, with all the others held. Each is for r²SCAN+rVV10's own states, and needn't suit a method whose value is between others. None is given for a value whose free molecule isn't wholly among those atoms. DFT's are from central differences of 0.03 Å, which soften the turning of an X–H, so that a free H₂'s or HF's reads up to about 200i cm⁻¹. "}, "known_errors": ["This sort of step missed our check against measurements. Against 4 measured apparent activation energies, of silanes with silica's OH and of water with Al–CH₃, with zero-point terms added, r²SCAN+rVV10 was off by 0.27 eV on average (31% of their mean size), and too low in 2. On the same structures the error was 0.26 eV (30%) in HSE06-D3(BJ), 0.28 eV (33%) in rev-vdW-DF2, 0.48 eV (56%) in RPBE. Of 5 differences over 0.3 eV between those cases, r²SCAN+rVV10 had the right sign in 3, and was off by 0.45 eV (55%) on average. One reference was measured in supercritical CO₂, and one is our slope through two measured rates. No barrier of a metal precursor, or on a nitride, was checked. As a rough test of energies, one molecule's ligand exchanges in r²SCAN+rVV10 released this share of a whole cycle's measured heat, which includes the film's condensation: 72% for Al₂O₃. These checks, and any counts of repeated searches, are from calculations in our DFT code, another code. On our DFT code's structures for 81 cases, VASP's barriers and energies differed from that code's by a mean 0.016 eV in r²SCAN+rVV10 (1.4% of their mean size), by 0.009 eV or less in HSE06-D3(BJ) and RPBE (under 1%), and by 0.031 eV in rev-vdW-DF2 (3%). In the 38 quickest of 64 cases that were repeated whole, r²SCAN+rVV10's values differed by a median 0.013 eV (1%). But three of those searches ended with another path or site, and had values up to fourfold, or 1.5 eV, apart.", "In 97 random steps of this kind, searched with one potential, a second search with twice the tries found a path more than 0.1 eV lower, or one with no barrier, in 16, where barriers averaged 0.9 eV. Three slower ones hadn't ended, and neither search can find a mechanism that wasn't among its routes.", "In our DFT code, a finer k-mesh moved barriers and reaction energies by under 0.01 eV on average (under 1%), and by 0.17 eV at most.", "Energies are electronic ones, extrapolated to no smearing, with no zero-point, thermal or entropy terms and no spin–orbit coupling. They hold for this slab and coverage, and the slab's size wasn't varied for this case."], "reacting_bonds": {"site_and_mechanism": "at an NH₂ bonded to one Si, with that group's own hydrogen", "bonds_to_form": ["H137–C165", "Si160–N134"], "bonds_to_break": ["N134–H137", "Si160–C165"]}, "outcome": "One saddle was found on the path.", "values": [{"quantity": "barrier", "definition": "The energy of the saddle less that of the adsorbed complex. The path itself starts 0.04 eV above the latter, and no barrier between those two was calculated.", "eV": {"r²SCAN+rVV10": 2.35, "CCSD(T) on a cluster": 2.41, "HSE06-D3(BJ)": 2.33, "rev-vdW-DF2": 2.31, "RPBE": 2.9, "ωB97M-V on a cluster": 2.39}, "agreement": "The slab's 3 methods with dispersion span 0.04 eV, or 2% of r²SCAN+rVV10's value.", "zero_point_term_to_add_eV": {"r²SCAN+rVV10": -0.07}}, {"quantity": "saddle's energy from the gas", "definition": "The energy of the saddle less that of the reactants apart. It's negative where the saddle lies below the gas's level.", "eV": {"r²SCAN+rVV10": 1.73, "CCSD(T) on a cluster": 1.72, "HSE06-D3(BJ)": 1.62, "rev-vdW-DF2": 1.76, "RPBE": 3.26, "ωB97M-V on a cluster": 1.71}, "agreement": "The slab's 3 methods with dispersion agree on the sign, and span 0.14 eV, or 8% of r²SCAN+rVV10's value. RPBE, without dispersion, has the same sign as r²SCAN+rVV10."}, {"quantity": "reverse barrier", "definition": "The energy of the saddle less that of the path's end.", "eV": {"r²SCAN+rVV10": 3.21, "CCSD(T) on a cluster": 3.38, "HSE06-D3(BJ)": 3.24, "rev-vdW-DF2": 3.15, "RPBE": 3.35, "ωB97M-V on a cluster": 3.33}, "agreement": "The slab's 3 methods with dispersion span 0.09 eV, or 3% of r²SCAN+rVV10's value.", "zero_point_term_to_add_eV": {"r²SCAN+rVV10": -0.05}}, {"quantity": "largest rise", "definition": "Each method's own largest rise from one state to a later one, between the reactants and the products, among the states that it calculated. In r²SCAN+rVV10 it's from the adsorbed complex to the saddle.", "eV": {"r²SCAN+rVV10": 2.35, "CCSD(T) on a cluster": 2.41, "HSE06-D3(BJ)": 2.33, "rev-vdW-DF2": 2.31, "RPBE": 3.26, "ωB97M-V on a cluster": 2.39}, "agreement": "The slab's 3 methods with dispersion span 0.04 eV, or 2% of r²SCAN+rVV10's value.", "zero_point_term_to_add_eV": {"r²SCAN+rVV10": -0.07}}, {"quantity": "adsorption energy", "definition": "The energy of the adsorbed complex less that of the reactants apart. It's negative where the gas binds, before it reacts. Only places near the reacting sites were searched.", "eV": {"r²SCAN+rVV10": -0.63, "CCSD(T) on a cluster": -0.68, "HSE06-D3(BJ)": -0.71, "rev-vdW-DF2": -0.55, "RPBE": 0.36, "ωB97M-V on a cluster": -0.68}, "agreement": "The slab's 3 methods with dispersion agree on the sign, and span 0.16 eV, or 25% of r²SCAN+rVV10's value. RPBE, without dispersion, has the opposite sign to r²SCAN+rVV10."}, {"quantity": "reaction energy", "definition": "The energy of the products apart less that of the reactants apart. It's negative where the step releases energy. The surface after was relaxed from this path's end, and may not be in its lowest form.", "eV": {"r²SCAN+rVV10": -1.29, "CCSD(T) on a cluster": -1.47, "HSE06-D3(BJ)": -1.41, "rev-vdW-DF2": -1.2, "RPBE": -0.24, "ωB97M-V on a cluster": -1.43}, "agreement": "The slab's 3 methods with dispersion agree on the sign, and span 0.21 eV, or 16% of r²SCAN+rVV10's value. RPBE, without dispersion, has the same sign as r²SCAN+rVV10."}, {"quantity": "reaction energy before anything leaves", "definition": "The energy of the path's end less that of the reactants apart.", "eV": {"r²SCAN+rVV10": -1.49, "CCSD(T) on a cluster": -1.66, "HSE06-D3(BJ)": -1.62, "rev-vdW-DF2": -1.38, "RPBE": -0.09, "ωB97M-V on a cluster": -1.62}, "agreement": "The slab's 3 methods with dispersion agree on the sign, and span 0.24 eV, or 16% of r²SCAN+rVV10's value. RPBE, without dispersion, has the same sign as r²SCAN+rVV10."}, {"quantity": "desorption energy of what leaves", "definition": "The energy of the products apart less that of the path's end. It includes the surface's relaxation afterwards, and no barrier to it was searched for.", "eV": {"r²SCAN+rVV10": 0.19, "CCSD(T) on a cluster": 0.19, "HSE06-D3(BJ)": 0.21, "rev-vdW-DF2": 0.18, "RPBE": -0.15, "ωB97M-V on a cluster": 0.19}, "agreement": "The slab's 3 methods with dispersion agree on the sign, and span 0.03 eV, or 16% of r²SCAN+rVV10's value. RPBE, without dispersion, has the opposite sign to r²SCAN+rVV10.", "zero_point_term_to_add_eV": {"r²SCAN+rVV10": -0.03}}], "rate_constants": {"about": "log₁₀ of rates in s⁻¹ over one saddle at one site, by harmonic transition-state theory. Each takes its method's energies, and r²SCAN+rVV10's quantum vibrations of the atoms that the zero-point terms cover, with those under 50 cm⁻¹ raised to that. The spread is that of the methods with dispersion. It isn't the whole error, since tunnelling, other paths, anharmonic motion and the other atoms' entropy are left out. None is given where a barrier is too low for the theory, or from a molecule that the method binds by under 3kT. They haven't been checked against measurements, and aren't rates of growth or etching.", "tables": [{"of": "From the adsorbed complex over the saddle. The molecule can desorb instead, so this doesn't rank gases by how readily they react.", "rates": [{"celsius": 100, "log10_per_second": {"r²SCAN+rVV10": -19.1, "CCSD(T) on a cluster": -19.8, "HSE06-D3(BJ)": -18.7, "rev-vdW-DF2": -18.6, "RPBE": null, "ωB97M-V on a cluster": -19.6}, "spread_in_decades": 1.2}, {"celsius": 200, "log10_per_second": {"r²SCAN+rVV10": -12.6, "CCSD(T) on a cluster": -13.2, "HSE06-D3(BJ)": -12.4, "rev-vdW-DF2": -12.2, "RPBE": null, "ωB97M-V on a cluster": -13.0}, "spread_in_decades": 1.0}, {"celsius": 300, "log10_per_second": {"r²SCAN+rVV10": -8.4, "CCSD(T) on a cluster": -8.9, "HSE06-D3(BJ)": -8.2, "rev-vdW-DF2": -8.1, "RPBE": null, "ωB97M-V on a cluster": -8.8}, "spread_in_decades": 0.8}, {"celsius": 400, "log10_per_second": {"r²SCAN+rVV10": -5.5, "CCSD(T) on a cluster": -5.9, "HSE06-D3(BJ)": -5.3, "rev-vdW-DF2": -5.2, "RPBE": null, "ωB97M-V on a cluster": -5.8}, "spread_in_decades": 0.7}]}, {"of": "Backwards from the path's end over the saddle. The molecule can desorb instead, so this doesn't rank gases by how readily they react.", "rates": [{"celsius": 100, "log10_per_second": {"r²SCAN+rVV10": -32.1, "CCSD(T) on a cluster": -34.4, "HSE06-D3(BJ)": -32.5, "rev-vdW-DF2": -31.2, "RPBE": null, "ωB97M-V on a cluster": -33.7}, "spread_in_decades": 3.2}, {"celsius": 200, "log10_per_second": {"r²SCAN+rVV10": -23.2, "CCSD(T) on a cluster": -25.1, "HSE06-D3(BJ)": -23.5, "rev-vdW-DF2": -22.5, "RPBE": null, "ωB97M-V on a cluster": -24.4}, "spread_in_decades": 2.6}, {"celsius": 300, "log10_per_second": {"r²SCAN+rVV10": -17.4, "CCSD(T) on a cluster": -18.9, "HSE06-D3(BJ)": -17.7, "rev-vdW-DF2": -16.8, "RPBE": null, "ωB97M-V on a cluster": -18.4}, "spread_in_decades": 2.1}, {"celsius": 400, "log10_per_second": {"r²SCAN+rVV10": null, "CCSD(T) on a cluster": null, "HSE06-D3(BJ)": -13.6, "rev-vdW-DF2": null, "RPBE": null, "ωB97M-V on a cluster": null}}]}]}, "notes": ["A separate search over sites and conformers found no product of this equation alone that lies more than 0.05 eV below this path's.", "HSE06-D3(BJ)'s exact exchange is on VASP's coarser grid (PRECFOCK = Fast). "], "states": {"about": "All of these are r²SCAN+rVV10's, unless a key names another method. An atom's number is its place in the cell, and a bonded neighbour is any atom within about 1.3 times the sum of the covalent radii, which at a saddle can be a mere contact. Energies count from the surface before the step, with any arriving gas far away. An imaginary wavenumber is from DFT's curvature along a direction that the optimiser's model gave, so its size is roughly a lower limit. Stiff vibrations are the harmonic ones above 1300 cm⁻¹, of the atoms around the reacting bonds alone. A slab's gap and edges are those of the whole thin slab at its k-points, surface states and underside included, so they aren't the material's own. Where a molecule has no bound empty level, its LUMO is a state of its box. The dipole is the whole cell's, and is positive where its positive end is on top. Bader's charges are from VASP's smooth valence density, in basins that critic2 found, and in tests lay up to 0.23 e from those of our DFT code (about 6% of Si's, and 10% of H's). ", "in_order": [{"state": "the surface before the step", "is": "a minimum", "lengths_Å": {"N134–H137": 1.01}, "stiff_vibrations_per_cm": [1526, 3502, 3602], "bonded_neighbours_Å": {"N134": "H140 1.01, H137 1.01, Si86 1.73", "H137": "N134 1.01"}, "bader_charges_e": {"N134": -1.65, "H137": 0.41}, "gap_eV": {"r²SCAN+rVV10": 3.7, "HSE06-D3(BJ)": 4.14}, "band_edges_from_the_vacuum_eV": {"r²SCAN+rVV10": {"highest_filled": -4.24, "lowest_empty": -0.54}, "HSE06-D3(BJ)": {"highest_filled": -4.87, "lowest_empty": -0.73}}, "dipole_e_Å": 0.75}, {"state": "the arriving gas", "is": "a molecule of Si₂C₆H₁₉N", "lengths_Å": {"Si160–C165": 1.87}, "bonded_neighbours_Å": {"Si160": "N177 1.73, C165 1.87, C169 1.87, C161 1.87", "C165": "H168 1.09, H167 1.09, H166 1.09, Si160 1.87"}, "bader_charges_e": {"Si160": 2.87, "C165": -0.56}, "homo_lumo_gap_eV": {"r²SCAN+rVV10": 5.45, "HSE06-D3(BJ)": 5.77}}, {"state": "the adsorbed complex", "is": "a minimum off the path, the lowest that was found with the gas whole, which may lie at another site", "energy_eV": -0.63, "lengths_Å": {"Si160–C165": 1.87, "H181–H147": 2.08, "H181–H155": 2.12}, "bonded_neighbours_Å": {"H147": "N143 1.01", "H155": "N152 1.01", "Si160": "N177 1.73, C165 1.87, C169 1.87, C161 1.87", "C165": "H168 1.09, H166 1.10, H167 1.10, Si160 1.87", "H181": "C175 1.10"}, "bader_charges_e": {"H147": 0.43, "H155": 0.43, "Si160": 2.88, "C165": -0.72, "H181": 0.01, "sum over the atoms from the gas": 0.0}, "gap_eV": {"r²SCAN+rVV10": 3.63, "HSE06-D3(BJ)": 4.06}, "dipole_e_Å": 0.68}, {"state": "the path's start", "is": "a minimum", "energy_eV": -0.59, "lengths_Å": {"H137–C165": 4.36, "Si160–N134": 4.5, "N134–H137": 1.01, "Si160–C165": 1.87}}, {"state": "the saddle", "is": "a saddle", "energy_eV": 1.73, "lengths_Å": {"H137–C165": 1.74, "Si160–N134": 1.87, "N134–H137": 1.11, "Si160–C165": 2.48}, "angles_deg": {"N134–H137–C165": 150, "Si160–C165–H137": 52, "H137–N134–Si160": 78, "C165–Si160–N134": 77}, "imaginary_wavenumber_per_cm": 482, "bonded_neighbours_Å": {"N134": "H140 1.04, H137 1.11, Si86 1.80, Si160 1.87", "H137": "N134 1.11", "Si160": "N177 1.74, N134 1.87, C161 1.89, C169 1.89", "C165": "H167 1.10, H166 1.10, H168 1.10"}, "bader_charges_e": {"N134": -1.88, "H137": 0.47, "Si160": 2.88, "C165": -0.39}, "gap_eV": {"r²SCAN+rVV10": 3.57, "HSE06-D3(BJ)": 3.97}, "dipole_e_Å": 0.18}, {"state": "the path's end", "is": "a minimum", "energy_eV": -1.49, "lengths_Å": {"H137–C165": 1.09, "Si160–N134": 1.72, "N134–H137": 4.55, "Si160–C165": 4.8}, "bonded_neighbours_Å": {"N134": "H140 1.03, Si86 1.72, Si160 1.72", "H137": "C165 1.09", "Si160": "N134 1.72, N177 1.73, C169 1.87, C161 1.87", "C165": "H168 1.09, H137 1.09, H167 1.09, H166 1.09"}, "bader_charges_e": {"N134": -2.04, "H137": -0.01, "Si160": 2.96, "C165": 0.06}, "gap_eV": {"r²SCAN+rVV10": 3.81, "HSE06-D3(BJ)": 4.28}, "dipole_e_Å": 0.47}, {"state": "the surface after the step", "is": "a minimum", "lengths_Å": {"Si160–N134": 1.72}, "bonded_neighbours_Å": {"N134": "H140 1.03, Si86 1.72, Si160 1.72", "Si160": "N134 1.72, N177 1.73, C169 1.87, C161 1.87"}, "bader_charges_e": {"N134": -2.04, "Si160": 2.96}, "gap_eV": {"r²SCAN+rVV10": 3.83, "HSE06-D3(BJ)": 4.28}, "band_edges_from_the_vacuum_eV": {"r²SCAN+rVV10": {"highest_filled": -4.58, "lowest_empty": -0.74}, "HSE06-D3(BJ)": {"highest_filled": -5.19, "lowest_empty": -0.91}}, "dipole_e_Å": 0.48}, {"state": "the leaving gas", "is": "a molecule of CH₄", "lengths_Å": {"H137–C165": 1.09}, "bonded_neighbours_Å": {"H137": "C165 1.09", "C165": "H167 1.09, H137 1.09, H166 1.09, H168 1.09"}, "bader_charges_e": {"H137": -0.01, "C165": 0.06}, "homo_lumo_gap_eV": {"r²SCAN+rVV10": 9.67, "HSE06-D3(BJ)": 10.15}}]}, "structures": {"about": "Positions in Å of the reacting groups and the atoms that hold them, with the vacuum along +z. The slab is periodic in its plane, so two bonded atoms may be printed a cell apart. The minima and saddles are r²SCAN+rVV10's.", "the path's start": "Si86 1.53 9.80 13.02; N134 2.09 8.96 14.42; H137 1.80 8.00 14.53; H140 2.01 9.47 15.29; Si160 3.48 11.04 18.16; C161 3.11 10.95 19.99; H162 2.40 10.15 20.22; H163 4.01 10.77 20.58; H164 2.67 11.89 20.35; C165 1.91 11.41 17.23; H166 1.49 12.38 17.53; H167 1.13 10.66 17.40; H168 2.10 11.46 16.15; C169 4.19 9.40 17.61; H170 5.07 9.12 18.19; H171 4.47 9.41 16.55; H172 3.45 8.61 17.75; C173 6.70 14.21 17.25; Si174 6.28 12.57 18.04; C175 6.69 12.61 19.86; C176 7.26 11.20 17.24; N177 4.58 12.33 17.78; H178 6.44 14.23 16.19; H179 7.78 14.43 17.34; H180 6.17 15.04 17.74; H181 6.13 13.39 20.38; H182 6.45 11.66 20.34; H183 7.76 12.80 20.02; H184 8.34 11.40 17.29; H185 6.99 11.09 16.19; H186 7.08 10.24 17.73; H187 4.11 13.17 17.45", "the saddle": "Si86 1.50 9.83 13.01; N134 1.69 8.86 14.52; H137 0.78 9.16 15.08; H140 1.65 7.87 14.21; Si160 2.34 8.96 16.27; C161 1.55 7.64 17.37; H162 0.83 7.07 16.77; H163 2.30 6.94 17.75; H164 1.00 8.07 18.20; C165 0.04 9.85 16.50; H166 0.26 10.27 17.49; H167 -0.69 9.05 16.70; H168 -0.51 10.64 15.96; C169 4.00 8.08 16.03; H170 4.48 7.93 17.01; H171 4.75 8.55 15.39; H172 3.83 7.08 15.63; C173 3.76 12.78 18.35; Si174 4.05 10.97 17.97; C175 3.85 9.95 19.53; C176 5.81 10.76 17.35; N177 2.85 10.54 16.79; H178 3.91 13.40 17.46; H179 4.46 13.14 19.12; H180 2.75 12.95 18.73; H181 2.84 10.07 19.94; H182 3.99 8.88 19.32; H183 4.57 10.24 20.30; H184 6.51 11.13 18.11; H185 5.99 11.33 16.43; H186 6.05 9.72 17.15; H187 2.05 11.16 16.88", "the path's end": "Si86 1.53 9.81 13.04; N134 2.00 8.91 14.42; H137 -0.97 11.27 16.93; H140 1.87 7.91 14.20; Si160 2.10 9.20 16.11; C161 0.63 8.46 17.00; H162 0.53 7.40 16.72; H163 0.72 8.50 18.08; H164 -0.30 8.96 16.72; C165 -1.99 11.64 16.76; H166 -2.00 12.72 16.91; H167 -2.67 11.17 17.47; H168 -2.29 11.41 15.74; C169 3.63 8.36 16.79; H170 3.71 8.45 17.87; H171 4.54 8.77 16.34; H172 3.61 7.29 16.55; C173 2.01 13.66 17.33; Si174 2.51 11.90 17.71; C175 1.55 11.22 19.17; C176 4.33 11.89 18.17; N177 2.17 10.92 16.33; H178 2.52 14.01 16.43; H179 2.29 14.32 18.15; H180 0.93 13.76 17.17; H181 0.48 11.16 18.96; H182 1.90 10.22 19.45; H183 1.69 11.86 20.05; H184 4.50 12.46 19.09; H185 4.95 12.34 17.39; H186 4.69 10.87 18.34; H187 2.24 11.38 15.42"}, "run_times": ["search for the step's paths with the learned potential PET-MAD and D3(BJ) (187 atoms): 10,255 s on 16 vCPUs (AMD EPYC).", "first guesses at the step's saddles with the learned potential PET-MAD and D3(BJ) (187 atoms): 961 s on 16 vCPUs (AMD EPYC).", "searches for saddles and their ends with a learned potential, and not DFT, 3 runs (187 atoms): 67 to 487 s each on one shared H100.", "relaxations with a learned potential, and not DFT, 2 runs (182 to 187 atoms): 35 to 56 s each on one shared H100.", "checks of the proposed structures with the learned potential PET-MAD and D3(BJ), 2 runs (187 atoms): 61 to 238 s each on 8 vCPUs (Intel Xeon).", "search for the lowest product with the learned potential PET-MAD and D3(BJ) (187 atoms): 778 s on 16 vCPUs (Intel Xeon).", "single points of a molecule or a capped cluster in HSE06-D3(BJ), ωB97M-V, r²SCAN+rVV10, in a triple-zeta basis, in PySCF, 4 runs (5 to 30 atoms): 13 to 266 s each on 8 vCPUs (AMD EPYC, Intel Xeon).", "CCSD(T) of a molecule or a capped cluster in a triple-zeta basis, with MP2 in a quadruple-zeta one, in PySCF, 2 runs (5 to 7 atoms): 9 to 16 s each on 8 vCPUs (AMD EPYC, Intel Xeon).", "CCSD(T) of a molecule or a capped cluster in a triple-zeta basis, with MP2 in a quadruple-zeta one, in PySCF, 2 runs (28 to 30 atoms): 941 to 2,103 s each on 16 vCPUs (AMD EPYC).", "single points of a molecule or a capped cluster in HSE06-D3(BJ), ωB97M-V, r²SCAN+rVV10, in a triple-zeta basis, in PySCF, 3 runs (35 atoms): 191 to 316 s each on 16 vCPUs (AMD EPYC).", "CCSD(T) of a molecule or a capped cluster in a triple-zeta basis, with MP2 in a quadruple-zeta one, in PySCF, in which at least one calculation stopped for want of memory, 3 runs (35 atoms): 119 to 212 s each on 16 vCPUs (AMD EPYC, Intel Xeon).", "CCSD(T) of a molecule or a capped cluster in a triple-zeta basis, with MP2 in a quadruple-zeta one, in PySCF, 3 runs (35 atoms): 1,650 to 2,489 s each on 32 vCPUs (AMD EPYC, Intel Xeon)."]}